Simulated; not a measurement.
{"formula": "Hf2TiRh", "space_group": "P4/mmm", "property": "plasma frequency and Fermi velocity", "method": {"name": "r²SCAN", "program": "The DFT code and BoltzTraP2 26.3.1", "known_error": "In our tests on 28 metals, its plasma frequencies missed the measured ones by 13% in the median and were mostly too high, most of all in the magnets Fe and FeSn, at 1.7 and 2.6 times the measured."}, "notes": ["BoltzTraP2 interpolated the bands from 904 irreducible k-points. The sums over the Fermi surface are at 300 K, without spin–orbit coupling. The plasma frequency is Drude's, unscreened. All electrons are taken to have one mean free path λ, which isn't calculated. Correlations that make electrons heavier are left out.", "These are the figures of the magnetic order that is given, and can change much with that order.", "The remaining notes are on the crystal's structure and ground state.", "r²SCAN can give a metal moments that are too large, or that the real one lacks, and can choose the wrong order."], "structure": {"cell": {"a": 4.683, "c": 3.337}, "sites": [["Hf", "2e", 0, 0.5, 0.5], ["Ti", "1a", 0, 0, 0], ["Rh", "1c", 0.5, 0.5, 0]], "relaxed_in": "r²SCAN", "starting_structure": "a calculated one from the Alexandria database"}, "values": {"plasma_frequency_eV": 3.5, "rms_fermi_velocity_1e5_m_per_s": 4.29, "resistivity_times_mean_free_path_1e-16_ohm_m2": 18.9, "lowest_plasma_frequency_eV": 3.1, "highest_plasma_frequency_eV": 4.18, "resistivity_times_mean_free_path_along_best_axis_1e-16_ohm_m2": 15.1, "resistivity_times_mean_free_path_along_worst_axis_1e-16_ohm_m2": 21.7}, "ground_state": {"method": "r²SCAN", "program": "dft", "energy_above_hull_meV_per_atom": 45, "magnetic_order": "antiferromagnetic"}, "notes_on_the_results": {"notes": ["The plasma frequency is 3.10 eV in the ab plane and 4.18 along c, with a root mean square of 3.50. On their own k-mesh, these sums have 0.46 states per eV and atom at the Fermi level.", "The resistivity times λ is 21.7 × 10⁻¹⁶ Ω m² in the ab plane and 15.1 along c, with a harmonic mean of 18.9."]}, "run_times": {"this_property": ["r²SCAN single point with band energies, 8 runs (8 atoms, 640 k-points, spin-polarised): from 18 s (bands at 60 k-points) to 59 s (bands at 320 k-points) on 16 vCPUs, summing to 4.8 min.", "BoltzTraP2, band interpolation and Boltzmann transport, 4 runs (8 atoms, 16 bands): from 6 s (144 irreducible k-points) to 14 s (904 irreducible k-points) on 4 vCPUs (AMD EPYC), summing to 34 s.", "Together these used 80 vCPU-minutes."]}}